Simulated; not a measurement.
{"what": "The passage of one Zr atom through graphene with a single C vacancy.", "series": ["Metals through graphene with a single C vacancy (the metal changes)", "Zr through openings in graphene (the opening changes)"], "method": "Plane-wave PAW DFT in our DFT code, with a smooth cutoff about 390 eV, Gaussian smearing of 0.05 eV, a dipole correction and a search for lower electronic states at each minimum and top. Structures, and every value that names no other method, are from r²SCAN+rVV10 on a shifted 2×2 k-mesh, at its own lattice constant. The values of HSE06+rVV10, rev-vdW-DF2, RPBE are single points at those structures, and not their own minima or saddles. HSE06's rVV10 has our DFT code's own fitted damping. RPBE has no dispersion. Each value under energies includes the change that r²SCAN+rVV10 gave on a shifted 4×4 k-mesh. The periodic cell is neutral, with one guest, and the sheet free-standing, with no substrate, metal film or field. Energies are static, with no zero-point or thermal terms, and with collinear spin and no spin–orbit coupling.", "search": "The learned potential PET-MAD-S 1.6 proposed the structures: it dropped the atom on up to ten spots of each face (or of one, where they're alike) and put it at 16 random places in the sheet, all within 2.3 Å of the defect's middle, and relaxed 15 ways through, of which 1 had its minima relaxed in DFT. The minima and tops given here were then relaxed in r²SCAN+rVV10, with every atom free and the cell fixed, the tops by a climbing elastic band. The atom was also dropped into the widest channel in r²SCAN+rVV10 itself. The path is the lowest over all those hops, which may be joined through copies by symmetry. Hops that looked far lower than the highest weren't climbed. No path was tried on which the atom stays behind in place of one of the sheet's, so a lower route may exist.", "lab_check": "The barriers are unchecked, as we found no measured one for a metal's passage through a known opening. Against related measurements, mostly on supported sheets or bulk crystals, r²SCAN+rVV10 missed two of our marks. Taking a top under the free atom's energy plus 0.3 eV as passable, it gave 4 of 5 reported outcomes (3 of them inferred with DFT's help), but not the only one that was blocked, Au at bilayer silica. For K on graphene it gave a binding 46% (0.46 eV) stronger, and a height just over 7% lower, than those on graphite, against marks of 25% and 7%. It met our marks on 6 bond lengths in graphene's holes (1.2% off on average; 4 are EXAFS fits of N-doped carbon powders) and on adatoms' sites and magnetism (5 of 6 right, but not Co's site).", "known_errors": "The search can miss a lower path or minimum. A second one, with other random starts and twice the effort, moved 5 of 58 random cases' barriers by over 0.1 eV: one down by 0.4 eV (53%), and four up by 8 to 14%. Another learned potential led DFT to a barrier over 0.1 eV lower in 2 of 27 (by 4 to 5%), and to such a deeper minimum in 1 of 28 (by 7% of its binding). Cells about twice as large moved 10 barriers by 0.05 eV on average (1.5% of their mean, but 45% of the smallest), and their binding energies by up to 7%, though the cases that depend most on the k-mesh weren't among them. In 4 cases VASP, on the same structures, differed by up to 0.02 eV in the barrier (at most 8%) and up to 0.13 eV in the binding energy (29% of that one).", "definitions": "A minimum counts if the guest has pulled none of the sheet's atoms from its place and lies within 3.1 Å of the defect's axis, or else only where no other was found. A landing is the lowest such one that an atom dropped from that side relaxed into, which can lie within the sheet, or at which the proposed paths stopped at over 0.5 Å from the middle on that side, if the way from there has the same top. A barrier is the path's top over that landing, so it leaves out the energy to get away again afterwards. The binding energy is the free atom's and the empty sheet's, less that of the deepest minimum that counts, which needn't lie on the path. A height is over the sheet's middle plane, as that lies about the atom. The solid metal is hcp Zr.", "empty_sheet": {"cell": "C71", "unstrained_lattice_constant_A": 2.455, "faces_are_alike": true, "widest_straight_channel_radius_to_the_nuclei_A": 1.4, "buckling_A": 0.01, "cell_moment_muB": {"r²SCAN+rVV10": 2.0, "HSE06+rVV10": 2.0, "rev-vdW-DF2": 1.86, "RPBE": 1.96}, "work_function_of_the_upper_face_eV": 4.51, "about": "This is the lowest form that was found from starts near the plain cut. One whose atoms have hopped to other sites could be lower.", "largest_move_as_the_opening_relaxed_A": 0.2}, "free_atom_moment_muB": {"r²SCAN+rVV10": 4.0, "HSE06+rVV10": 4.0, "rev-vdW-DF2": 2.0, "RPBE": 2.0}, "outcome": "In r²SCAN+rVV10 the opening holds the atom 6.4 eV more tightly than the perfect sheet does, so getting away costs more than passing.", "energies": {"barrier_from_above_eV": {"r²SCAN+rVV10": 5.07, "HSE06+rVV10": 5.19, "rev-vdW-DF2": 5.02, "RPBE": 4.85}, "binding_energy_eV": {"r²SCAN+rVV10": 8.29, "HSE06+rVV10": 8.79, "rev-vdW-DF2": 8.71, "RPBE": 7.86}, "top_over_the_free_atom_eV": {"r²SCAN+rVV10": -3.21, "HSE06+rVV10": -3.6, "rev-vdW-DF2": -3.69, "RPBE": -3.01}, "deepest_minimum_over_the_solid_metal_eV": {"r²SCAN+rVV10": -2.33}, "top_over_the_solid_metal_eV": {"r²SCAN+rVV10": 2.75}, "deepest_minimum_over_an_adatom_on_the_perfect_sheet_eV": {"r²SCAN+rVV10": -6.42, "HSE06+rVV10": -6.78, "rev-vdW-DF2": -6.56, "RPBE": -6.47}, "top_over_an_adatom_on_the_perfect_sheet_eV": {"r²SCAN+rVV10": -1.35, "HSE06+rVV10": -1.6, "rev-vdW-DF2": -1.54, "RPBE": -1.62}}, "agreement": {"barrier_from_above": "The 4 functionals span 0.34 eV (7% of r²SCAN+rVV10's value), and agree on the sign.", "binding_energy": "The 4 functionals span 0.93 eV (11% of r²SCAN+rVV10's value), and agree on the sign.", "top_over_the_free_atom": "The 4 functionals span 0.68 eV (21% of r²SCAN+rVV10's value), and agree on the sign."}, "rates": {"about": "log₁₀ of the passages a second of an atom at the upper landing, by Arrhenius's law with an assumed, and not calculated, attempt frequency of 10¹³ per second. It leaves out getting away on the far side, and the atom's leaving by easier ways.", "at_100_C": {"r²SCAN+rVV10": -55.5, "HSE06+rVV10": -57.1, "rev-vdW-DF2": -54.8, "RPBE": -52.5, "spread_in_decades": 4.6}, "at_400_C": {"r²SCAN+rVV10": -25.0, "HSE06+rVV10": -25.9, "rev-vdW-DF2": -24.6, "RPBE": -23.3, "spread_in_decades": 2.5}}, "landing_from_above": {"height_A": 1.56, "nearest_neighbours_A": {"C": [2.05, 2.05, 2.05]}, "guest_hirshfeld_moment_muB": 0.0, "guest_bader_charge_e": 1.72, "largest_move_of_a_sheet_atom_A": 0.67, "cell_moment_muB": {"r²SCAN+rVV10": 0.0, "HSE06+rVV10": 0.0, "rev-vdW-DF2": 0.0, "RPBE": 0.0}, "work_function_of_the_upper_face_eV": 3.33}, "top_of_the_path": {"height_A": 0.37, "nearest_neighbours_A": {"C": [1.95, 1.95, 2.01, 2.48, 2.48, 2.65, 2.66, 2.7, 2.71, 2.71]}, "guest_hirshfeld_moment_muB": 0.0, "guest_bader_charge_e": 2.02, "largest_move_of_a_sheet_atom_A": 1.43, "cell_moment_muB": {"r²SCAN+rVV10": 0.0, "HSE06+rVV10": 0.0, "rev-vdW-DF2": 0.0, "RPBE": 0.0}, "work_function_of_the_upper_face_eV": 4.2, "energy_of_bending_the_sheet_alone_eV": 4.93}, "path": {"about": "From above to below, in r²SCAN+rVV10, without the finer mesh. Energies count from the landing from above, and the images' include the smearing's entropy.", "steps": [{"minimum_eV": 0.0, "height_A": 1.56, "nearest_neighbours_A": {"C": [2.05, 2.05, 2.05]}}, {"hop": "climbed", "top_eV": 5.08, "images_height_A": [1.56, 1.41, 0.37, -0.79, -1.15, -1.33, -1.47, -1.56], "images_eV": [0.0, 0.43, 5.08, 1.98, 0.87, 0.39, 0.13, 0.0], "images_cell_moment_muB": [0, 0, 0, 0, 0, 0, 0, 0]}, {"minimum_eV": 0.0, "height_A": -1.56, "nearest_neighbours_A": {"C": [2.05, 2.05, 2.05]}}], "crosses_this_far_from_the_axis_A": 0.1}, "structures": {"about": "Cartesian positions in Å, from r²SCAN+rVV10, of the guest and of 24 of the sheet's atoms about its way.", "cell": [[14.728, 0.0, 0.0], [-7.364, 12.755, 0.0], [0.0, 0.0, 14.0]], "empty": ["C 1.19 -0.51 0.00", "C -1.14 1.99 0.00", "C 0.15 1.29 0.00", "C -1.18 3.46 0.00", "C 1.15 -1.98 0.00", "C 2.40 -2.75 0.00", "C 2.46 0.05 0.00", "C 3.68 -0.68 0.00", "C 1.28 2.10 0.00", "C 2.53 1.46 0.00", "C 0.02 4.21 0.00", "C 1.25 3.53 0.00", "C 3.66 -2.09 0.00", "C 3.73 2.15 0.00", "C -3.73 -0.74 0.00", "C -3.72 -2.15 0.00", "C -2.50 -2.86 0.00", "C -2.50 -0.04 0.00", "C -1.37 -0.79 0.00", "C -3.65 2.10 0.00", "C -2.43 1.38 0.00", "C 0.00 -4.21 0.00", "C -1.28 -2.15 0.00", "C -0.02 -2.79 0.00"], "landing_from_above": ["Zr -0.01 0.00 1.92", "C 1.35 -0.78 0.59", "C -1.24 2.17 0.32", "C 0.00 1.55 0.59", "C -1.24 3.56 0.07", "C 1.26 -2.16 0.33", "C 2.47 -2.85 0.08", "C 2.50 -0.01 0.32", "C 3.71 -0.71 0.08", "C 1.24 2.17 0.32", "C 2.47 1.43 0.28", "C 0.00 4.26 0.01", "C 1.24 3.56 0.07", "C 3.69 -2.13 0.01", "C 3.68 2.13 0.07", "C -3.71 -0.71 0.07", "C -3.69 -2.13 0.00", "C -2.47 -2.85 0.07", "C -2.50 -0.01 0.32", "C -1.35 -0.78 0.59", "C -3.68 2.13 0.07", "C -2.47 1.43 0.27", "C 0.00 -4.25 0.07", "C -1.26 -2.16 0.32", "C 0.00 -2.85 0.28"], "top_of_the_path": ["Zr 0.00 -0.09 0.82", "C 1.75 -0.84 1.27", "C -1.24 2.13 -0.09", "C 0.00 1.52 -0.38", "C -1.25 3.55 -0.08", "C 1.38 -2.15 0.83", "C 2.50 -2.85 0.27", "C 2.63 -0.03 0.50", "C 3.77 -0.72 0.07", "C 1.24 2.13 -0.09", "C 2.49 1.39 0.15", "C 0.00 4.25 -0.13", "C 1.25 3.55 -0.07", "C 3.73 -2.14 0.06", "C 3.69 2.12 -0.03", "C -3.77 -0.72 0.06", "C -3.73 -2.14 0.05", "C -2.50 -2.85 0.27", "C -2.63 -0.03 0.48", "C -1.75 -0.84 1.26", "C -3.69 2.12 -0.05", "C -2.49 1.39 0.14", "C 0.00 -4.20 0.38", "C -1.38 -2.15 0.83", "C 0.00 -2.80 0.78"]}, "run_times": ["relaxation with r²SCAN+rVV10 in our DFT code (2 atoms): 4 s on 8 vCPUs (AMD EPYC).", "starting structures, relaxed by the learned potential PET-MAD-S 1.6 (71 atoms): 60 s on 4 vCPUs (AMD EPYC).", "r²SCAN+rVV10 relaxations in our DFT code, with searches for lower electronic states, 17 runs (71 to 72 atoms): 110 to 320 s each on 16 vCPUs (AMD EPYC, Intel Xeon).", "a search for resting places and paths, by the learned potential PET-MAD-S 1.6 (72 atoms): 690 s on 8 vCPUs (AMD EPYC).", "r²SCAN+rVV10 climbing elastic band in our DFT code, with a search for lower electronic states at its top (72 atoms): 489 s on 16 vCPUs (AMD EPYC).", "single points in our DFT code, with searches for lower electronic states, by r²SCAN+rVV10, rev-vdW-DF2, RPBE, 4 runs (1 to 72 atoms): 99 to 464 s each on 16 vCPUs (AMD EPYC, Intel Xeon).", "HSE06+rVV10 single point in our DFT code, started from r²SCAN+rVV10's, with searches for lower electronic states, 4 runs (1 to 72 atoms): 13 to 25 s each on one H200.", "single points in our DFT code, with searches for lower electronic states, by r²SCAN+rVV10 (71 atoms): 145 s on 16 vCPUs (Intel Xeon).", "r²SCAN+rVV10 single points of the free atom in our DFT code, from 2 starts of its spin, with searches for lower electronic states (1 atoms): 224 s on 8 vCPUs (Intel Xeon).", "rev-vdW-DF2 single points of the free atom in our DFT code, from 2 starts of its spin, with searches for lower electronic states (1 atoms): 248 s on 8 vCPUs (Intel Xeon).", "RPBE single points of the free atom in our DFT code, from 2 starts of its spin, with searches for lower electronic states (1 atoms): 140 s on 8 vCPUs (Intel Xeon).", "HSE06+rVV10 single points of the free atom in our DFT code, from 2 starts of its spin, with searches for lower electronic states (1 atoms): 227 s on 8 vCPUs (AMD EPYC).", "r²SCAN+rVV10 relaxation of the solid metal in our DFT code (2 atoms): 18 s on 8 vCPUs (Intel Xeon)."]}